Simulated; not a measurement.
{"material": "amorphous Mg₀.₇P₀.₃O₁.₄₅ on GaN", "family": "amorphous insulators on GaN and silicon carbide", "design": {"channel": "GaN", "host": "Mg", "guest": "P", "share": 0.3, "nitrogen": 0}, "what": "one periodic stack of amorphous Mg₀.₇P₀.₃O₁.₄₅ and GaN(0001), with two interfaces", "formula": "Ga120Mg37H18N120O86P16", "method": "Quenched from the melt with the learned potential PET-MAD, and partly relaxed in r²SCAN with the channel's inner planes held. The barriers use this stack's line-up, HSE06 edges for the channel, and dielectric-dependent PBE0 edges for the vibrating glass. The channel is two mirrored halves, whose backs are capped with hydrogen and face each other across a gap.", "check_against_measurements": {"summary": "Barriers for holes were compared with 18 photoemission values from three groups, mostly of simple oxides on GaN. A change of insulator within one group's values was 0.63 eV off, against 1.03 eV for predicting no change, but among the metal oxides alone it was hardly better than predicting no change. Barriers for electrons failed the same check (1.6 eV off, no better than no change), and oxynitrides, the interface's own dipole and the other properties are unchecked.", "properties": {"barrier for holes": {"bar": "missed, with an error in a change of 0.63 eV, where 0.5 was allowed and predicting no change gives 1.03", "least_change_taken_as_resolved": "0.65 eV"}}, "failed": {"barrier for electrons": "an error in a change of 1.63 eV, against a bar of 0.50 and 1.60 for predicting no change"}}, "known_limit": "Against 12 measured cases on GaN and SiC, ten of this method's conduction edges were within about 0.8 eV, as often high as low. MgO's was about 3 eV too low, and that of an oxide of Al and Ti 1.5 eV too high. So a change in the barrier for electrons between insulators was no better than predicting none.", "caveats": ["By our own rule, a cell is partly crystallised if its cations' strongest Bragg peak is over half a perfect crystal's. Glassy ones have 0.15 to 0.4 of it, and some lie between.", "The hybrid's gaps of these glasses can miss those of real films by about 2 eV either way. Silica's is 9.9 eV against a measured 8.9 (Afanas'ev and Stesmans, 2000), and MgO's barriers on GaN are 2.3 eV for holes and 0.1 for electrons, against a measured 1.2 and 2.8 (Supardan and colleagues, 2019)."], "why_null": "On GaN, this method put the conduction edge about 3 eV too low for MgO, and 1.5 eV too high for an oxide of Al and Ti, so it gives no barrier for electrons for insulators like those.", "against_photoemission": "This very pair wasn't compared. In the check's MgO on GaN, the insulator's conduction edge over the channel's valence edge is 2.91 eV below one group's measured value, and the barrier for holes is 1.12 eV above one group's measured value. This design may miss by another amount.", "quench_ps": 14.1, "partly_crystallised": false, "strongest_bragg_peak_of_the_cations": 0.208, "barriers_ev": {"electrons": null, "holes": 1.255}, "r2scan_gap_at_one_k_point_ev": 1.699, "largest_force_left_ev_angstrom": 0.076, "structure_from_learned_potential": {"lattice_angstrom": [[9.567, 5.524, 0.0], [-9.567, 5.524, 0.0], [0.0, 0.0, 47.642]], "sites_fractional": [["Ga", 0.9887, 0.4854, 0.5895], ["Ga", 0.1675, 0.8281, 0.5906], ["Ga", 0.9983, 0.9992, 0.5877], ["Ga", 0.1748, 0.3337, 0.5817], ["Ga", 0.3344, 0.6645, 0.5912], ["Ga", 0.3474, 0.1659, 0.5894], ["Ga", 0.5108, 0.5044, 0.59], ["Ga", 0.6706, 0.8396, 0.5868], ["Ga", 0.4969, 0.9963, 0.5858], ["Ga", 0.6867, 0.3414, 0.5913], ["Ga", 0.8376, 0.6715, 0.5877], ["Ga", 0.8368, 0.1801, 0.5916], ["N", 0.1629, 0.6563, 0.5771], ["N", 0.3287, 0.9951, 0.5743], ["N", 0.1741, 0.1643, 0.5778], ["N", 0.3425, 0.5009, 0.5763], ["N", 0.4999, 0.8303, 0.5749], ["N", 0.5075, 0.3369, 0.5763], ["N", 0.6704, 0.6717, 0.5752], ["N", 0.8367, 0.0086, 0.5752], ["N", 0.6641, 0.1646, 0.5757], ["N", 0.8384, 0.5093, 0.574], ["N", 0.0039, 0.8362, 0.5757], ["N", 0.0095, 0.3314, 0.5742], ["Ga", 0.1657, 0.6649, 0.5356], ["Ga", 0.332, 0.999, 0.534], ["Ga", 0.1679, 0.1645, 0.5341], ["Ga", 0.3369, 0.5028, 0.5341], ["Ga", 0.4997, 0.8328, 0.5341], ["Ga", 0.5018, 0.3342, 0.5353], ["Ga", 0.6673, 0.667, 0.5342], ["Ga", 0.8335, 0.002, 0.5345], ["Ga", 0.6667, 0.1673, 0.5348], ["Ga", 0.8334, 0.5007, 0.534], ["Ga", 0.0008, 0.8328, 0.5346], ["Ga", 0.9991, 0.3329, 0.5335], ["N", 0.0, 0.5, 0.521], ["N", 0.1667, 0.8333, 0.521], ["N", 0.0, 0.0, 0.521], ["N", 0.1667, 0.3333, 0.521], ["N", 0.3333, 0.6667, 0.521], ["N", 0.3333, 0.1667, 0.521], ["N", 0.5, 0.5, 0.521], ["N", 0.6667, 0.8333, 0.521], ["N", 0.5, 0.0, 0.521], ["N", 0.6667, 0.3333, 0.521], ["N", 0.8333, 0.6667, 0.521], ["N", 0.8333, 0.1667, 0.521], ["Ga", 0.0, 0.5, 0.4799], ["Ga", 0.1667, 0.8333, 0.4799], ["Ga", 0.0, 0.0, 0.4799], ["Ga", 0.1667, 0.3333, 0.4799], ["Ga", 0.3333, 0.6667, 0.4799], ["Ga", 0.3333, 0.1667, 0.4799], ["Ga", 0.5, 0.5, 0.4799], ["Ga", 0.6667, 0.8333, 0.4799], ["Ga", 0.5, 0.0, 0.4799], ["Ga", 0.6667, 0.3333, 0.4799], ["Ga", 0.8333, 0.6667, 0.4799], ["Ga", 0.8333, 0.1667, 0.4799], ["N", 0.1667, 0.6667, 0.4665], ["N", 0.3333, 1.0, 0.4665], ["N", 0.1667, 0.1667, 0.4665], ["N", 0.3333, 0.5, 0.4665], ["N", 0.5, 0.8333, 0.4665], ["N", 0.5, 0.3333, 0.4665], ["N", 0.6667, 0.6667, 0.4665], ["N", 0.8333, 1.0, 0.4665], ["N", 0.6667, 0.1667, 0.4665], ["N", 0.8333, 0.5, 0.4665], ["N", 0.0, 0.8333, 0.4665], ["N", 1.0, 0.3333, 0.4665], ["Ga", 0.1667, 0.6667, 0.4254], ["Ga", 0.3333, 1.0, 0.4254], ["Ga", 0.1667, 0.1667, 0.4254], ["Ga", 0.3333, 0.5, 0.4254], ["Ga", 0.5, 0.8333, 0.4254], ["Ga", 0.5, 0.3333, 0.4254], ["Ga", 0.6667, 0.6667, 0.4254], ["Ga", 0.8333, 1.0, 0.4254], ["Ga", 0.6667, 0.1667, 0.4254], ["Ga", 0.8333, 0.5, 0.4254], ["Ga", 0.0, 0.8333, 0.4254], ["Ga", 1.0, 0.3333, 0.4254], ["N", 0.0, 0.5, 0.4119], ["N", 0.1667, 0.8333, 0.4119], ["N", 0.0, 0.0, 0.4119], ["N", 0.1667, 0.3333, 0.4119], ["N", 0.3333, 0.6667, 0.4119], ["N", 0.3333, 0.1667, 0.4119], ["N", 0.5, 0.5, 0.4119], ["N", 0.6667, 0.8333, 0.4119], ["N", 0.5, 0.0, 0.4119], ["N", 0.6667, 0.3333, 0.4119], ["N", 0.8333, 0.6667, 0.4119], ["N", 0.8333, 0.1667, 0.4119], ["Ga", 0.0, 0.5, 0.3709], ["Ga", 0.1667, 0.8333, 0.3709], ["Ga", 0.0, 0.0, 0.3709], ["Ga", 0.1667, 0.3333, 0.3709], ["Ga", 0.3333, 0.6667, 0.3709], ["Ga", 0.3333, 0.1667, 0.3709], ["Ga", 0.5, 0.5, 0.3709], ["Ga", 0.6667, 0.8333, 0.3709], ["Ga", 0.5, 0.0, 0.3709], ["Ga", 0.6667, 0.3333, 0.3709], ["Ga", 0.8333, 0.6667, 0.3709], ["Ga", 0.8333, 0.1667, 0.3709], ["N", 0.1667, 0.6667, 0.3574], ["N", 0.3333, 1.0, 0.3574], ["N", 0.1667, 0.1667, 0.3574], ["N", 0.3333, 0.5, 0.3574], ["N", 0.5, 0.8333, 0.3574], ["N", 0.5, 0.3333, 0.3574], ["N", 0.6667, 0.6667, 0.3574], ["N", 0.8333, 1.0, 0.3574], ["N", 0.6667, 0.1667, 0.3574], ["N", 0.8333, 0.5, 0.3574], ["N", 0.0, 0.8333, 0.3574], ["N", 1.0, 0.3333, 0.3574], ["H", 0.3333, 1.0, 0.336], ["H", 0.1667, 0.1667, 0.336], ["H", 0.3333, 0.5, 0.336], ["H", 0.5, 0.8333, 0.336], ["H", 0.6667, 0.6667, 0.336], ["H", 0.6667, 0.1667, 0.336], ["H", 0.8333, 0.5, 0.336], ["H", 0.0, 0.8333, 0.336], ["H", 1.0, 0.3333, 0.336], ["Ga", 0.9945, 0.5039, 0.0005], ["Ga", 0.1645, 0.8342, 0.0008], ["Ga", 0.9957, 0.0038, 0.0016], ["Ga", 0.1624, 0.3321, 0.0032], ["Ga", 0.331, 0.6667, 0.9996], ["Ga", 0.3253, 0.1634, 0.9996], ["Ga", 0.4924, 0.4952, 0.9985], ["Ga", 0.6599, 0.8303, 0.9991], ["Ga", 0.4936, 0.9922, 0.0012], ["Ga", 0.6567, 0.3295, 0.9984], ["Ga", 0.828, 0.6676, 0.0016], ["Ga", 0.8294, 0.1666, 0.0017], ["N", 0.1619, 0.6662, 0.0132], ["N", 0.3281, 0.998, 0.0139], ["N", 0.1606, 0.1655, 0.0147], ["N", 0.3282, 0.4983, 0.0138], ["N", 0.4967, 0.8286, 0.0147], ["N", 0.494, 0.3298, 0.0134], ["N", 0.6605, 0.6631, 0.0129], ["N", 0.8273, 0.9987, 0.0138], ["N", 0.6627, 0.166, 0.0129], ["N", 0.8255, 0.498, 0.0128], ["N", 0.9965, 0.8362, 0.0133], ["N", 0.9957, 0.3378, 0.0136], ["Ga", 0.1669, 0.6667, 0.0545], ["Ga", 0.3329, 0.0001, 0.0546], ["Ga", 0.1668, 0.1664, 0.0553], ["Ga", 0.3339, 0.5006, 0.0546], ["Ga", 0.4999, 0.8326, 0.0548], ["Ga", 0.4994, 0.3332, 0.054], ["Ga", 0.665, 0.666, 0.0542], ["Ga", 0.8319, 0.9992, 0.0548], ["Ga", 0.6658, 0.1669, 0.0543], ["Ga", 0.8317, 0.499, 0.0544], ["Ga", 0.0001, 0.834, 0.0548], ["Ga", 0.9996, 0.3344, 0.055], ["N", 0.0, 0.5, 0.0679], ["N", 0.1667, 0.8333, 0.0679], ["N", 0.0, 0.0, 0.0679], ["N", 0.1667, 0.3333, 0.0679], ["N", 0.3333, 0.6667, 0.0679], ["N", 0.3333, 0.1667, 0.0679], ["N", 0.5, 0.5, 0.0679], ["N", 0.6667, 0.8333, 0.0679], ["N", 0.5, 0.0, 0.0679], ["N", 0.6667, 0.3333, 0.0679], ["N", 0.8333, 0.6667, 0.0679], ["N", 0.8333, 0.1667, 0.0679], ["Ga", 0.0, 0.5, 0.109], ["Ga", 0.1667, 0.8333, 0.109], ["Ga", 0.0, 0.0, 0.109], ["Ga", 0.1667, 0.3333, 0.109], ["Ga", 0.3333, 0.6667, 0.109], ["Ga", 0.3333, 0.1667, 0.109], ["Ga", 0.5, 0.5, 0.109], ["Ga", 0.6667, 0.8333, 0.109], ["Ga", 0.5, 0.0, 0.109], ["Ga", 0.6667, 0.3333, 0.109], ["Ga", 0.8333, 0.6667, 0.109], ["Ga", 0.8333, 0.1667, 0.109], ["N", 0.1667, 0.6667, 0.1225], ["N", 0.3333, 1.0, 0.1225], ["N", 0.1667, 0.1667, 0.1225], ["N", 0.3333, 0.5, 0.1225], ["N", 0.5, 0.8333, 0.1225], ["N", 0.5, 0.3333, 0.1225], ["N", 0.6667, 0.6667, 0.1225], ["N", 0.8333, 1.0, 0.1225], ["N", 0.6667, 0.1667, 0.1225], ["N", 0.8333, 0.5, 0.1225], ["N", 0.0, 0.8333, 0.1225], ["N", 1.0, 0.3333, 0.1225], ["Ga", 0.1667, 0.6667, 0.1635], ["Ga", 0.3333, 1.0, 0.1635], ["Ga", 0.1667, 0.1667, 0.1635], ["Ga", 0.3333, 0.5, 0.1635], ["Ga", 0.5, 0.8333, 0.1635], ["Ga", 0.5, 0.3333, 0.1635], ["Ga", 0.6667, 0.6667, 0.1635], ["Ga", 0.8333, 1.0, 0.1635], ["Ga", 0.6667, 0.1667, 0.1635], ["Ga", 0.8333, 0.5, 0.1635], ["Ga", 0.0, 0.8333, 0.1635], ["Ga", 1.0, 0.3333, 0.1635], ["N", 0.0, 0.5, 0.177], ["N", 0.1667, 0.8333, 0.177], ["N", 0.0, 0.0, 0.177], ["N", 0.1667, 0.3333, 0.177], ["N", 0.3333, 0.6667, 0.177], ["N", 0.3333, 0.1667, 0.177], ["N", 0.5, 0.5, 0.177], ["N", 0.6667, 0.8333, 0.177], ["N", 0.5, 0.0, 0.177], ["N", 0.6667, 0.3333, 0.177], ["N", 0.8333, 0.6667, 0.177], ["N", 0.8333, 0.1667, 0.177], ["Ga", 0.0, 0.5, 0.2181], ["Ga", 0.1667, 0.8333, 0.2181], ["Ga", 0.0, 0.0, 0.2181], ["Ga", 0.1667, 0.3333, 0.2181], ["Ga", 0.3333, 0.6667, 0.2181], ["Ga", 0.3333, 0.1667, 0.2181], ["Ga", 0.5, 0.5, 0.2181], ["Ga", 0.6667, 0.8333, 0.2181], ["Ga", 0.5, 0.0, 0.2181], ["Ga", 0.6667, 0.3333, 0.2181], ["Ga", 0.8333, 0.6667, 0.2181], ["Ga", 0.8333, 0.1667, 0.2181], ["N", 0.1667, 0.6667, 0.2315], ["N", 0.3333, 1.0, 0.2315], ["N", 0.1667, 0.1667, 0.2315], ["N", 0.3333, 0.5, 0.2315], ["N", 0.5, 0.8333, 0.2315], ["N", 0.5, 0.3333, 0.2315], ["N", 0.6667, 0.6667, 0.2315], ["N", 0.8333, 1.0, 0.2315], ["N", 0.6667, 0.1667, 0.2315], ["N", 0.8333, 0.5, 0.2315], ["N", 0.0, 0.8333, 0.2315], ["N", 1.0, 0.3333, 0.2315], ["H", 0.3333, 1.0, 0.2529], ["H", 0.1667, 0.1667, 0.2529], ["H", 0.3333, 0.5, 0.2529], ["H", 0.5, 0.8333, 0.2529], ["H", 0.6667, 0.6667, 0.2529], ["H", 0.6667, 0.1667, 0.2529], ["H", 0.8333, 0.5, 0.2529], ["H", 0.0, 0.8333, 0.2529], ["H", 1.0, 0.3333, 0.2529], ["O", 0.8789, 0.0214, 0.8064], ["O", 0.9087, 0.1776, 0.749], ["O", 0.4955, 0.8477, 0.6713], ["O", 0.9591, 0.9677, 0.6269], ["Mg", 0.0711, 0.289, 0.7803], ["O", 0.6593, 0.2176, 0.7611], ["Mg", 0.8516, 0.2217, 0.844], ["O", 0.8761, 0.1962, 0.9625], ["O", 0.1255, 0.8043, 0.9614], ["O", 0.8231, 0.6697, 0.6283], ["O", 0.1385, 0.7886, 0.863], ["O", 0.9409, 0.3108, 0.8065], ["Mg", 0.9312, 0.4805, 0.8108], ["Mg", 0.4747, 0.2381, 0.8816], ["O", 0.3408, 0.6008, 0.7847], ["P", 0.6556, 0.7286, 0.7231], ["O", 0.2561, 0.1023, 0.7181], ["Mg", 0.488, 0.0775, 0.8363], ["O", 0.4793, 0.9638, 0.9641], ["O", 0.3589, 0.6692, 0.6281], ["O", 0.5477, 0.0866, 0.876], ["O", 0.3218, 0.5322, 0.9074], ["O", 0.9654, 0.535, 0.9591], ["P", 0.9487, 0.8437, 0.7353], ["Mg", 0.4542, 0.3147, 0.9409], ["O", 0.7741, 0.1812, 0.6947], ["O", 0.2674, 0.6623, 0.8453], ["Mg", 0.6419, 0.8, 0.8799], ["O", 0.697, 0.8593, 0.627], ["O", 0.4601, 0.9816, 0.6237], ["Mg", 0.5112, 0.0053, 0.7586], ["Mg", 0.767, 0.1719, 0.7882], ["O", 0.9893, 0.1409, 0.8514], ["O", 0.9083, 0.8605, 0.7642], ["P", 0.6725, 0.3664, 0.7626], ["Mg", 0.6624, 0.927, 0.817], ["O", 0.6418, 0.9658, 0.7781], ["O", 0.8205, 0.8489, 0.8992], ["O", 0.8492, 0.1216, 0.6309], ["O", 0.9878, 0.691, 0.918], ["O", 0.7166, 0.886, 0.7275], ["O", 0.7666, 0.4463, 0.7871], ["O", 0.1403, 0.1941, 0.809], ["O", 0.6678, 0.1068, 0.8247], ["O", 0.0031, 0.1859, 0.9192], ["Mg", 0.32, 0.8043, 0.6492], ["Mg", 0.2714, 0.9264, 0.7271], ["O", 0.2405, 0.7333, 0.7596], ["O", 0.3314, 0.0166, 0.7662], ["Mg", 0.9579, 0.0481, 0.8889], ["O", 0.8598, 0.4153, 0.851], ["O", 0.9924, 0.9886, 0.7197], ["O", 0.1087, 0.4637, 0.7595], ["O", 0.9823, 0.6681, 0.6769], ["Mg", 0.189, 0.3753, 0.7273], ["P", 0.9895, 0.6819, 0.949], ["Mg", 0.495, 0.8196, 0.9446], ["O", 0.6911, 0.532, 0.6716], ["O", 0.4706, 0.4824, 0.8141], ["O", 0.5684, 0.6745, 0.6972], ["O", 0.123, 0.2178, 0.6989], ["Mg", 0.331, 0.3033, 0.8307], ["P", 0.0488, 0.573, 0.6812], ["O", 0.3119, 0.8928, 0.8245], ["O", 0.4616, 0.4697, 0.9612], ["P", 0.9985, 0.1807, 0.9504], ["Mg", 0.7989, 0.3562, 0.9334], ["Mg", 0.8551, 0.0689, 0.7073], ["Mg", 0.195, 0.9921, 0.8584], ["Mg", 0.8108, 0.9737, 0.7647], ["O", 0.6188, 0.3902, 0.857], ["O", 0.8628, 0.6967, 0.9612], ["O", 0.5646, 0.9007, 0.905], ["Mg", 0.528, 0.7183, 0.6509], ["O", 0.3162, 0.428, 0.8595], ["O", 0.1115, 0.001, 0.6744], ["O", 0.5579, 0.561, 0.6306], ["O", 0.5979, 0.7593, 0.8389], ["O", 0.0414, 0.9592, 0.8329], ["Mg", 0.8188, 0.5585, 0.7026], ["O", 0.3899, 0.1677, 0.6277], ["O", 0.0052, 0.4618, 0.6586], ["O", 0.8495, 0.3409, 0.6128], ["O", 0.6409, 0.3139, 0.9595], ["O", 0.3333, 0.6584, 0.962], ["O", 0.0617, 0.8086, 0.732], ["Mg", 0.9588, 0.7825, 0.8853], ["Mg", 0.022, 0.8266, 0.6504], ["Mg", 0.5651, 0.034, 0.6876], ["O", 0.7708, 0.43, 0.8989], ["O", 0.3014, 0.15, 0.9624], ["O", 0.3645, 0.1569, 0.8469], ["Mg", 0.3958, 0.6077, 0.8275], ["O", 0.2084, 0.6715, 0.6836], ["O", 0.9787, 0.4952, 0.709], ["P", 0.2008, 0.7482, 0.8384], ["O", 0.4492, 0.9362, 0.7214], ["P", 0.7714, 0.4637, 0.8678], ["O", 0.6933, 0.1555, 0.9196], ["O", 0.5449, 0.5935, 0.8821], ["Mg", 0.3312, 0.1909, 0.7565], ["O", 0.4008, 0.356, 0.9021], ["O", 0.5979, 0.6433, 0.7493], ["O", 0.834, 0.9648, 0.6712], ["O", 0.8208, 0.62, 0.8615], ["O", 0.6608, 0.4104, 0.6255], ["O", 0.3706, 0.0084, 0.6689], ["O", 0.3172, 0.5897, 0.7315], ["P", 0.6843, 0.5406, 0.6403], ["P", 0.0124, 0.0754, 0.8247], ["Mg", 0.821, 0.276, 0.6543], ["O", 0.5258, 0.3484, 0.7644], ["Mg", 0.5322, 0.1222, 0.943], ["O", 0.7423, 0.4277, 0.734], ["Mg", 0.8102, 0.8321, 0.9396], ["O", 0.6631, 0.8274, 0.961], ["O", 0.1603, 0.8144, 0.6282], ["O", 0.8126, 0.7293, 0.7182], ["Mg", 0.3085, 0.4891, 0.9462], ["P", 0.4553, 0.0927, 0.6438], ["O", 0.6056, 0.1847, 0.6542], ["O", 0.0904, 0.6806, 0.814], ["P", 0.392, 0.4774, 0.8879], ["O", 0.1054, 0.9884, 0.8945], ["Mg", 0.2108, 0.8474, 0.7871], ["Mg", 0.8466, 0.3077, 0.7273], ["P", 0.2512, 0.601, 0.7598], ["Mg", 0.3999, 0.7508, 0.7047], ["P", 0.1345, 0.0857, 0.7], ["Mg", 0.4489, 0.4895, 0.7731], ["O", 0.1368, 0.3075, 0.9626], ["O", 0.2617, 0.3225, 0.7588], ["O", 0.4199, 0.1467, 0.917], ["O", 0.769, 0.0722, 0.8775], ["Mg", 0.6201, 0.5766, 0.8429], ["P", 0.6429, 0.0555, 0.8942], ["Mg", 0.2269, 0.0426, 0.9275], ["P", 0.8355, 0.9803, 0.6401], ["O", 0.9822, 0.037, 0.961]]}, "structure_after_r2scan": {"lattice_angstrom": [[9.567, 5.524, 0.0], [-9.567, 5.524, 0.0], [0.0, 0.0, 47.642]], "sites_fractional": [["Ga", 0.9899, 0.4855, 0.5896], ["Ga", 0.1676, 0.8265, 0.5912], ["Ga", 0.9996, 0.9992, 0.5877], ["Ga", 0.1754, 0.3336, 0.5821], ["Ga", 0.336, 0.6644, 0.5909], ["Ga", 0.3481, 0.1653, 0.5897], ["Ga", 0.5111, 0.5045, 0.5895], ["Ga", 0.6717, 0.8394, 0.5869], ["Ga", 0.4976, 0.9957, 0.586], ["Ga", 0.6884, 0.3413, 0.5918], ["Ga", 0.8394, 0.672, 0.5878], ["Ga", 0.8376, 0.1796, 0.5916], ["N", 0.1639, 0.6561, 0.5771], ["N", 0.329, 0.9941, 0.5745], ["N", 0.1754, 0.1645, 0.5776], ["N", 0.343, 0.5003, 0.576], ["N", 0.5017, 0.831, 0.5747], ["N", 0.5083, 0.3365, 0.5765], ["N", 0.6722, 0.6719, 0.5751], ["N", 0.8378, 0.0082, 0.575], ["N", 0.6645, 0.1643, 0.5758], ["N", 0.8392, 0.5092, 0.5741], ["N", 0.0053, 0.8361, 0.5757], ["N", 0.0099, 0.3309, 0.5741], ["Ga", 0.1657, 0.6649, 0.5358], ["Ga", 0.3318, 0.9987, 0.5343], ["Ga", 0.1681, 0.1646, 0.5343], ["Ga", 0.3367, 0.5025, 0.5341], ["Ga", 0.5001, 0.8331, 0.5342], ["Ga", 0.5019, 0.334, 0.5355], ["Ga", 0.6677, 0.6673, 0.5342], ["Ga", 0.8336, 0.0019, 0.5345], ["Ga", 0.6667, 0.1671, 0.535], ["Ga", 0.8334, 0.5007, 0.5342], ["Ga", 0.0011, 0.8328, 0.5347], ["Ga", 0.9992, 0.3329, 0.5336], ["N", 0.0, 0.5, 0.521], ["N", 0.1667, 0.8333, 0.521], ["N", 0.0, 0.0, 0.521], ["N", 0.1667, 0.3333, 0.521], ["N", 0.3333, 0.6667, 0.521], ["N", 0.3333, 0.1667, 0.521], ["N", 0.5, 0.5, 0.521], ["N", 0.6667, 0.8333, 0.521], ["N", 0.5, 0.0, 0.521], ["N", 0.6667, 0.3333, 0.521], ["N", 0.8333, 0.6667, 0.521], ["N", 0.8333, 0.1667, 0.521], ["Ga", 0.0, 0.5, 0.4799], ["Ga", 0.1667, 0.8333, 0.4799], ["Ga", 0.0, 0.0, 0.4799], ["Ga", 0.1667, 0.3333, 0.4799], ["Ga", 0.3333, 0.6667, 0.4799], ["Ga", 0.3333, 0.1667, 0.4799], ["Ga", 0.5, 0.5, 0.4799], ["Ga", 0.6667, 0.8333, 0.4799], ["Ga", 0.5, 0.0, 0.4799], ["Ga", 0.6667, 0.3333, 0.4799], ["Ga", 0.8333, 0.6667, 0.4799], ["Ga", 0.8333, 0.1667, 0.4799], ["N", 0.1667, 0.6667, 0.4665], ["N", 0.3333, 1.0, 0.4665], ["N", 0.1667, 0.1667, 0.4665], ["N", 0.3333, 0.5, 0.4665], ["N", 0.5, 0.8333, 0.4665], ["N", 0.5, 0.3333, 0.4665], ["N", 0.6667, 0.6667, 0.4665], ["N", 0.8333, 1.0, 0.4665], ["N", 0.6667, 0.1667, 0.4665], ["N", 0.8333, 0.5, 0.4665], ["N", 0.0, 0.8333, 0.4665], ["N", 1.0, 0.3333, 0.4665], ["Ga", 0.1667, 0.6667, 0.4254], ["Ga", 0.3333, 1.0, 0.4254], ["Ga", 0.1667, 0.1667, 0.4254], ["Ga", 0.3333, 0.5, 0.4254], ["Ga", 0.5, 0.8333, 0.4254], ["Ga", 0.5, 0.3333, 0.4254], ["Ga", 0.6667, 0.6667, 0.4254], ["Ga", 0.8333, 1.0, 0.4254], ["Ga", 0.6667, 0.1667, 0.4254], ["Ga", 0.8333, 0.5, 0.4254], ["Ga", 0.0, 0.8333, 0.4254], ["Ga", 1.0, 0.3333, 0.4254], ["N", 0.0, 0.5, 0.4119], ["N", 0.1667, 0.8333, 0.4119], ["N", 0.0, 0.0, 0.4119], ["N", 0.1667, 0.3333, 0.4119], ["N", 0.3333, 0.6667, 0.4119], ["N", 0.3333, 0.1667, 0.4119], ["N", 0.5, 0.5, 0.4119], ["N", 0.6667, 0.8333, 0.4119], ["N", 0.5, 0.0, 0.4119], ["N", 0.6667, 0.3333, 0.4119], ["N", 0.8333, 0.6667, 0.4119], ["N", 0.8333, 0.1667, 0.4119], ["Ga", 0.0, 0.5, 0.3709], ["Ga", 0.1667, 0.8333, 0.3709], ["Ga", 0.0, 0.0, 0.3709], ["Ga", 0.1667, 0.3333, 0.3709], ["Ga", 0.3333, 0.6667, 0.3709], ["Ga", 0.3333, 0.1667, 0.3709], ["Ga", 0.5, 0.5, 0.3709], ["Ga", 0.6667, 0.8333, 0.3709], ["Ga", 0.5, 0.0, 0.3709], ["Ga", 0.6667, 0.3333, 0.3709], ["Ga", 0.8333, 0.6667, 0.3709], ["Ga", 0.8333, 0.1667, 0.3709], ["N", 0.1667, 0.6667, 0.3574], ["N", 0.3333, 1.0, 0.3574], ["N", 0.1667, 0.1667, 0.3574], ["N", 0.3333, 0.5, 0.3574], ["N", 0.5, 0.8333, 0.3574], ["N", 0.5, 0.3333, 0.3574], ["N", 0.6667, 0.6667, 0.3574], ["N", 0.8333, 1.0, 0.3574], ["N", 0.6667, 0.1667, 0.3574], ["N", 0.8333, 0.5, 0.3574], ["N", 0.0, 0.8333, 0.3574], ["N", 1.0, 0.3333, 0.3574], ["H", 0.3333, 1.0, 0.336], ["H", 0.1667, 0.1667, 0.336], ["H", 0.3333, 0.5, 0.336], ["H", 0.5, 0.8333, 0.336], ["H", 0.6667, 0.6667, 0.336], ["H", 0.6667, 0.1667, 0.336], ["H", 0.8333, 0.5, 0.336], ["H", 0.0, 0.8333, 0.336], ["H", 1.0, 0.3333, 0.336], ["Ga", 0.9958, 0.5056, 0.0001], ["Ga", 0.1653, 0.8356, 0.0009], ["Ga", 0.9968, 0.0056, 0.0012], ["Ga", 0.1638, 0.3341, 0.0028], ["Ga", 0.3314, 0.6675, 0.9996], ["Ga", 0.3264, 0.1647, 0.9995], ["Ga", 0.4936, 0.4963, 0.9988], ["Ga", 0.6605, 0.8312, 0.9985], ["Ga", 0.4942, 0.9925, 0.0004], ["Ga", 0.6588, 0.3309, 0.9981], ["Ga", 0.8293, 0.6691, 0.0012], ["Ga", 0.8306, 0.1683, 0.0014], ["N", 0.1626, 0.6675, 0.0133], ["N", 0.3297, 0.9991, 0.0137], ["N", 0.1615, 0.1672, 0.0146], ["N", 0.3292, 0.4994, 0.014], ["N", 0.4976, 0.8298, 0.0145], ["N", 0.4958, 0.3306, 0.0133], ["N", 0.6622, 0.6647, 0.0128], ["N", 0.8282, 0.0001, 0.0135], ["N", 0.6635, 0.1664, 0.0127], ["N", 0.8271, 0.4998, 0.0127], ["N", 0.9974, 0.8381, 0.0133], ["N", 0.997, 0.3395, 0.0136], ["Ga", 0.1669, 0.6667, 0.0544], ["Ga", 0.3333, 0.0003, 0.0544], ["Ga", 0.1667, 0.1666, 0.0551], ["Ga", 0.3338, 0.5006, 0.0545], ["Ga", 0.5, 0.8328, 0.0546], ["Ga", 0.4996, 0.3332, 0.0539], ["Ga", 0.6653, 0.6663, 0.054], ["Ga", 0.8319, 0.9993, 0.0545], ["Ga", 0.6657, 0.1668, 0.054], ["Ga", 0.8317, 0.4992, 0.0542], ["Ga", 1.0, 0.8343, 0.0546], ["Ga", 0.9998, 0.3347, 0.0548], ["N", 0.0, 0.5, 0.0679], ["N", 0.1667, 0.8333, 0.0679], ["N", 0.0, 0.0, 0.0679], ["N", 0.1667, 0.3333, 0.0679], ["N", 0.3333, 0.6667, 0.0679], ["N", 0.3333, 0.1667, 0.0679], ["N", 0.5, 0.5, 0.0679], ["N", 0.6667, 0.8333, 0.0679], ["N", 0.5, 0.0, 0.0679], ["N", 0.6667, 0.3333, 0.0679], ["N", 0.8333, 0.6667, 0.0679], ["N", 0.8333, 0.1667, 0.0679], ["Ga", 0.0, 0.5, 0.109], ["Ga", 0.1667, 0.8333, 0.109], ["Ga", 0.0, 0.0, 0.109], ["Ga", 0.1667, 0.3333, 0.109], ["Ga", 0.3333, 0.6667, 0.109], ["Ga", 0.3333, 0.1667, 0.109], ["Ga", 0.5, 0.5, 0.109], ["Ga", 0.6667, 0.8333, 0.109], ["Ga", 0.5, 0.0, 0.109], ["Ga", 0.6667, 0.3333, 0.109], ["Ga", 0.8333, 0.6667, 0.109], ["Ga", 0.8333, 0.1667, 0.109], ["N", 0.1667, 0.6667, 0.1225], ["N", 0.3333, 1.0, 0.1225], ["N", 0.1667, 0.1667, 0.1225], ["N", 0.3333, 0.5, 0.1225], ["N", 0.5, 0.8333, 0.1225], ["N", 0.5, 0.3333, 0.1225], ["N", 0.6667, 0.6667, 0.1225], ["N", 0.8333, 1.0, 0.1225], ["N", 0.6667, 0.1667, 0.1225], ["N", 0.8333, 0.5, 0.1225], ["N", 0.0, 0.8333, 0.1225], ["N", 1.0, 0.3333, 0.1225], ["Ga", 0.1667, 0.6667, 0.1635], ["Ga", 0.3333, 1.0, 0.1635], ["Ga", 0.1667, 0.1667, 0.1635], ["Ga", 0.3333, 0.5, 0.1635], ["Ga", 0.5, 0.8333, 0.1635], ["Ga", 0.5, 0.3333, 0.1635], ["Ga", 0.6667, 0.6667, 0.1635], ["Ga", 0.8333, 1.0, 0.1635], ["Ga", 0.6667, 0.1667, 0.1635], ["Ga", 0.8333, 0.5, 0.1635], ["Ga", 0.0, 0.8333, 0.1635], ["Ga", 1.0, 0.3333, 0.1635], ["N", 0.0, 0.5, 0.177], ["N", 0.1667, 0.8333, 0.177], ["N", 0.0, 0.0, 0.177], ["N", 0.1667, 0.3333, 0.177], ["N", 0.3333, 0.6667, 0.177], ["N", 0.3333, 0.1667, 0.177], ["N", 0.5, 0.5, 0.177], ["N", 0.6667, 0.8333, 0.177], ["N", 0.5, 0.0, 0.177], ["N", 0.6667, 0.3333, 0.177], ["N", 0.8333, 0.6667, 0.177], ["N", 0.8333, 0.1667, 0.177], ["Ga", 0.0, 0.5, 0.2181], ["Ga", 0.1667, 0.8333, 0.2181], ["Ga", 0.0, 0.0, 0.2181], ["Ga", 0.1667, 0.3333, 0.2181], ["Ga", 0.3333, 0.6667, 0.2181], ["Ga", 0.3333, 0.1667, 0.2181], ["Ga", 0.5, 0.5, 0.2181], ["Ga", 0.6667, 0.8333, 0.2181], ["Ga", 0.5, 0.0, 0.2181], ["Ga", 0.6667, 0.3333, 0.2181], ["Ga", 0.8333, 0.6667, 0.2181], ["Ga", 0.8333, 0.1667, 0.2181], ["N", 0.1667, 0.6667, 0.2315], ["N", 0.3333, 1.0, 0.2315], ["N", 0.1667, 0.1667, 0.2315], ["N", 0.3333, 0.5, 0.2315], ["N", 0.5, 0.8333, 0.2315], ["N", 0.5, 0.3333, 0.2315], ["N", 0.6667, 0.6667, 0.2315], ["N", 0.8333, 1.0, 0.2315], ["N", 0.6667, 0.1667, 0.2315], ["N", 0.8333, 0.5, 0.2315], ["N", 0.0, 0.8333, 0.2315], ["N", 1.0, 0.3333, 0.2315], ["H", 0.3333, 1.0, 0.2529], ["H", 0.1667, 0.1667, 0.2529], ["H", 0.3333, 0.5, 0.2529], ["H", 0.5, 0.8333, 0.2529], ["H", 0.6667, 0.6667, 0.2529], ["H", 0.6667, 0.1667, 0.2529], ["H", 0.8333, 0.5, 0.2529], ["H", 0.0, 0.8333, 0.2529], ["H", 1.0, 0.3333, 0.2529], ["O", 0.8933, 0.0349, 0.8068], ["O", 0.9489, 0.2097, 0.745], ["O", 0.4966, 0.8431, 0.6716], ["O", 0.9627, 0.9707, 0.6265], ["Mg", 0.0888, 0.3118, 0.7818], ["O", 0.664, 0.224, 0.7575], ["Mg", 0.8607, 0.2324, 0.8438], ["O", 0.8791, 0.2017, 0.9624], ["O", 0.1287, 0.8076, 0.9618], ["O", 0.8273, 0.6675, 0.6284], ["O", 0.147, 0.7983, 0.8632], ["O", 0.9411, 0.3093, 0.8056], ["Mg", 0.965, 0.4965, 0.8055], ["Mg", 0.4889, 0.2517, 0.8822], ["O", 0.3745, 0.6222, 0.7866], ["P", 0.6724, 0.7516, 0.7258], ["O", 0.2717, 0.1259, 0.7149], ["Mg", 0.4932, 0.0886, 0.8373], ["O", 0.4823, 0.9637, 0.9632], ["O", 0.3647, 0.6682, 0.6274], ["O", 0.548, 0.086, 0.8766], ["O", 0.3539, 0.5607, 0.9082], ["O", 0.969, 0.5387, 0.9592], ["P", 0.9671, 0.8593, 0.7372], ["Mg", 0.4595, 0.318, 0.9413], ["O", 0.7789, 0.1794, 0.6934], ["O", 0.2766, 0.6786, 0.8425], ["Mg", 0.6585, 0.8132, 0.879], ["O", 0.6998, 0.8575, 0.6267], ["O", 0.4581, 0.9765, 0.6238], ["Mg", 0.5032, 0.9918, 0.7597], ["Mg", 0.7567, 0.1909, 0.79], ["O", 0.0012, 0.1541, 0.8521], ["O", 0.9284, 0.8825, 0.7657], ["P", 0.6851, 0.3755, 0.7594], ["Mg", 0.6767, 0.9406, 0.8166], ["O", 0.6616, 0.9898, 0.7776], ["O", 0.8331, 0.8577, 0.8991], ["O", 0.8478, 0.1193, 0.6306], ["O", 0.9951, 0.6975, 0.9182], ["O", 0.7385, 0.91, 0.7281], ["O", 0.7807, 0.4478, 0.7843], ["O", 0.154, 0.2125, 0.8098], ["O", 0.6704, 0.1156, 0.8257], ["O", 0.0065, 0.1921, 0.9191], ["Mg", 0.3222, 0.7977, 0.6494], ["Mg", 0.2894, 0.9564, 0.7255], ["O", 0.2941, 0.7784, 0.7664], ["O", 0.338, 0.0411, 0.7645], ["Mg", 0.969, 0.0558, 0.8889], ["O", 0.8787, 0.4285, 0.8489], ["O", 0.0094, 0.0005, 0.7205], ["O", 0.1232, 0.5143, 0.7725], ["O", 0.9844, 0.6411, 0.6836], ["Mg", 0.1563, 0.3764, 0.7271], ["P", 0.9935, 0.6857, 0.9491], ["Mg", 0.4929, 0.8147, 0.9433], ["O", 0.6878, 0.5413, 0.6711], ["O", 0.4859, 0.4901, 0.8143], ["O", 0.5822, 0.6884, 0.7005], ["O", 0.1156, 0.2141, 0.6947], ["Mg", 0.3434, 0.3172, 0.8317], ["P", 0.0607, 0.5517, 0.6835], ["O", 0.3157, 0.9139, 0.8248], ["O", 0.4625, 0.4697, 0.9617], ["P", 0.0008, 0.1851, 0.9503], ["Mg", 0.8069, 0.3585, 0.9327], ["Mg", 0.88, 0.0847, 0.7052], ["Mg", 0.2074, 0.0036, 0.8587], ["Mg", 0.8372, 0.0076, 0.7649], ["O", 0.6355, 0.3955, 0.8568], ["O", 0.8661, 0.7, 0.9611], ["O", 0.5698, 0.9017, 0.9047], ["Mg", 0.5321, 0.7183, 0.6509], ["O", 0.335, 0.4495, 0.8604], ["O", 0.1105, 0.9897, 0.675], ["O", 0.5601, 0.5615, 0.6293], ["O", 0.6132, 0.7718, 0.8385], ["O", 0.0573, 0.9757, 0.8328], ["Mg", 0.8062, 0.5723, 0.7025], ["O", 0.3889, 0.1625, 0.6279], ["O", 0.0027, 0.4505, 0.659], ["O", 0.8501, 0.3408, 0.6129], ["O", 0.6472, 0.3155, 0.9593], ["O", 0.3319, 0.6567, 0.9621], ["O", 0.081, 0.8245, 0.7342], ["Mg", 0.9707, 0.7896, 0.8851], ["Mg", 0.0276, 0.8091, 0.6541], ["Mg", 0.5747, 0.0301, 0.688], ["O", 0.7922, 0.4352, 0.8977], ["O", 0.303, 0.1519, 0.9624], ["O", 0.3749, 0.1725, 0.8483], ["Mg", 0.4126, 0.6222, 0.8285], ["O", 0.2176, 0.6599, 0.6818], ["O", 0.0319, 0.4638, 0.7108], ["P", 0.2076, 0.7643, 0.8373], ["O", 0.4535, 0.9398, 0.721], ["P", 0.7897, 0.4717, 0.8667], ["O", 0.701, 0.1572, 0.9189], ["O", 0.5687, 0.6062, 0.8818], ["Mg", 0.3406, 0.216, 0.754], ["O", 0.4157, 0.3715, 0.9028], ["O", 0.6181, 0.6722, 0.7526], ["O", 0.8368, 0.963, 0.6708], ["O", 0.8343, 0.6276, 0.8613], ["O", 0.6617, 0.4082, 0.6264], ["O", 0.3655, 0.9999, 0.6688], ["O", 0.3076, 0.6013, 0.7354], ["P", 0.6847, 0.5411, 0.6398], ["P", 0.0261, 0.0912, 0.8252], ["Mg", 0.82, 0.2709, 0.6542], ["O", 0.5437, 0.3701, 0.7599], ["Mg", 0.5406, 0.1241, 0.9421], ["O", 0.7648, 0.4377, 0.7312], ["Mg", 0.8119, 0.8339, 0.939], ["O", 0.6627, 0.8254, 0.9605], ["O", 0.1563, 0.801, 0.6286], ["O", 0.8283, 0.7457, 0.7204], ["Mg", 0.3128, 0.4909, 0.9456], ["P", 0.4527, 0.0864, 0.6442], ["O", 0.6027, 0.1788, 0.6544], ["O", 0.0968, 0.7026, 0.8132], ["P", 0.4152, 0.4971, 0.8884], ["O", 0.1155, 0.997, 0.8946], ["Mg", 0.2146, 0.8762, 0.787], ["Mg", 0.8485, 0.3029, 0.7262], ["P", 0.2736, 0.6303, 0.7655], ["Mg", 0.4011, 0.7498, 0.7061], ["P", 0.1399, 0.091, 0.6983], ["Mg", 0.4627, 0.5068, 0.7734], ["O", 0.1395, 0.3116, 0.9624], ["O", 0.2652, 0.3436, 0.7575], ["O", 0.4286, 0.1555, 0.9172], ["O", 0.7703, 0.0701, 0.8763], ["Mg", 0.6395, 0.5869, 0.8422], ["P", 0.6467, 0.0558, 0.8937], ["Mg", 0.2351, 0.0454, 0.9272], ["P", 0.8385, 0.9796, 0.6398], ["O", 0.9831, 0.0412, 0.9609]]}, "definitions": "The barrier for holes is the channel's valence edge less the insulator's, and that for electrons is the insulator's conduction edge less the channel's. By our own rule, the glass's valence edge passes over one filled level for every 20 anions, which in oxides usually puts it 0.2 to 0.7 eV under the highest, and with nitrogen can put it further. Its conduction edge passes over up to as many empty levels that are spread over fewer than ten atoms.", "run_times": ["r²SCAN and HSE06 on the channel's crystal (4 atoms): 11 s on 16 vCPUs (Intel Xeon).", "melt, quench and vibrations of the glass with PET-MAD, 6 runs (115 atoms): 2,301 to 2,423 s each on 4 vCPUs (AMD EPYC).", "r²SCAN relaxation of the glass in the DFT code, 6 runs (115 atoms): 158 to 1,501 s each on 16 vCPUs (Intel Xeon).", "levels of the glass in the DFT code, once with HSE06 and twice with dielectric-dependent PBE0, 6 runs (115 atoms): 297 to 558 s each on 16 vCPUs (Intel Xeon).", "melt and quench of the insulator on the channel with PET-MAD, 10 runs (307 atoms): 1,488 to 4,299 s each on 16 vCPUs (AMD EPYC).", "r²SCAN relaxation of the stack in the DFT code, 10 runs (397 atoms): 454 to 1,631 s each on 16 vCPUs (Intel Xeon)."]}